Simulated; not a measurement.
{"material": "amorphous SiO₂/largely crystalline HfO₂ with an oxide layer of 50% Bi and 50% Zr", "family": "dipole layers between amorphous silica and largely crystalline hafnia", "design": {"dopant": "Bi", "codopant": "Zr", "share": 50}, "added_cations_1e14_per_cm2": {"Bi": 3.63, "Zr": 3.63}, "method": "Learned potentials made this structure. NEP89 quenched the two films, and PET-MAD relaxed them, and then, with every mass set to 25 u, melted the middle of the stack at 5000 K, held it at 3200 K for 4.5 ps, cooled it to 1400 K in 9 ps and then to 100 K, and relaxed it. r²SCAN at 500 eV (PAW, Γ point, dipole correction) then relaxed it for up to 12 steps, towards 0.12 eV/Å. Atoms tagged 0 stayed where the potentials put them, and those tagged 2 moved as one body. The undoped stacks' and crystalline oxides' values were calculated beforehand in the DFT code, with the same PAW files. A threshold shift is the vacuum step of a blank, which is the same stack with a layer of HfO₂, less this stack's.", "check_against_measurements": "This method missed its check: for six elements, differences between mean shifts were 0.32 V off, where 0.25 was allowed and predicting no change gives 0.44. That supports a large change's direction, and not its size. The other quantities are unchecked. No measured shift was compared for Bi. No measured shift was compared for Zr.", "limits": "There is no silicon channel, gate metal or fixed charge, and the layer was put at the interface by hand. The potentials have no explicit long-range electrostatics. PET-MAD's energies favour large dipoles more than r²SCAN's do, so it probably exaggerates differences between layers. The slab's free faces can set its gap. The melt's height is fixed by an assumed volume for each oxide, which the added thickness mostly repeats.", "note": "This is one small glass. Its step scatters from glass to glass by 0.6 to 1.2 V, depending on the layer, so only the mean of many is a prediction. A state's shares are as the DFT code divides it among the atoms, and another division would give other shares.", "zero_of_the_shifts": "The blank only adds HfO₂ to HfO₂, which should shift nothing, yet its vacuum step lies 0.26 ± 0.05 V from that of the stack with no layer, for an unknown cause. So the zero of these shifts is unsure by about that much, and those from the blank were mostly more negative than the measured ones.", "threshold_shift_of_all_cells_V": {"mean": -0.333, "standard_error": 0.068, "cells": 127, "mean_from_the_stack_with_no_layer": -0.069}, "r2SCAN": {"vacuum_step_hafnia_less_silica_eV": -2.339, "slab_gap_eV": 3.497, "highest_filled_state_shares": {"O": 0.88, "Si": 0.02, "Hf": 0.01, "Bi": 0.08, "Zr": 0.01}, "lowest_empty_state_shares": {"O": 0.44, "Si": 0.0, "Hf": 0.1, "Bi": 0.46, "Zr": 0.01}, "threshold_shift_V": 1.332, "largest_force_left_eV_per_angstrom": 0.112, "dopants": {"Bi": {"effective_coordination_number": 3.9, "oxygen_bond_angstrom": 2.194, "share_of_its_oxygens_on_Si": 0.13, "share_of_its_oxygens_on_Hf": 0.87}, "Zr": {"effective_coordination_number": 4.91, "oxygen_bond_angstrom": 2.055, "share_of_its_oxygens_on_Si": 0.33, "share_of_its_oxygens_on_Hf": 0.61}}, "Si_O_Si_bridges": 44, "oxygens_on_one_Si": 8, "O_O_bonds": 0}, "structure_from_the_learned_potentials": {"cell_angstrom": [10.5, 10.5, 30.0], "elements": "O Si O Si O O O O O O Si O Si O O O O Si O Si O O O Si O O Si O O O O Si Si Si O O Si O Si O O O O O O O Si Si Si O Si O Si Si O Si O O O O Si O Si Si O O O O O O Si O O Hf O O Hf Hf Hf Hf O Hf O O Hf O Hf Hf Hf Hf O Hf O O O Hf O O Hf Hf O O O O O O O O O O O Hf Hf O O O O O Hf O Hf Hf O Hf Hf O O O Hf O O O O O O O Hf O O O O O O O Bi Bi O O Zr O O Zr O Bi O O Bi O O O O Zr O Zr O O", "tags": "0111001110100100101001000110011000001110001100011101000001111011111110112112122221121222211112211221122221221212112122212112111222211211111212111111111111111111111111", "positions_angstrom": [[3.092, 1.121, 7.859], [0.077, 8.711, 11.703], [5.541, 5.83, 9.484], [6.049, 8.433, 11.249], [2.183, 6.984, 6.068], [3.866, 6.94, 8.108], [1.556, 2.1, 9.999], [10.257, 8.239, 10.162], [4.381, 1.353, 10.47], [9.058, 6.115, 8.777], [3.522, 0.007, 10.88], [5.565, 9.463, 7.7], [1.804, 0.98, 8.824], [0.057, 5.702, 10.715], [3.583, 2.873, 6.045], [0.832, 9.074, 6.706], [9.056, 2.123, 10.817], [8.568, 6.41, 7.266], [2.391, 10.196, 9.722], [7.041, 9.083, 8.262], [3.903, 4.361, 8.342], [9.821, 7.506, 12.59], [1.005, 6.893, 8.379], [4.42, 4.039, 6.828], [9.868, 6.897, 6.377], [6.663, 9.056, 12.588], [5.428, 2.386, 11.172], [9.535, 0.22, 5.698], [8.294, 2.97, 8.327], [0.439, 2.061, 12.482], [4.482, 9.16, 11.168], [8.001, 0.454, 6.231], [0.483, 0.132, 6.433], [3.167, 1.306, 6.254], [6.786, 10.088, 5.493], [8.024, 4.979, 6.644], [2.669, 5.168, 12.006], [6.271, 6.777, 11.569], [8.467, 4.896, 14.364], [7.524, 7.674, 7.508], [7.779, 2.079, 6.052], [0.487, 0.898, 7.88], [6.851, 8.835, 9.866], [7.831, 3.446, 14.605], [7.997, 10.326, 7.76], [5.934, 3.531, 7.034], [3.774, 6.914, 6.464], [7.994, 2.981, 9.944], [1.822, 2.122, 11.638], [2.642, 0.76, 12.067], [7.532, 3.424, 6.976], [3.679, 6.09, 12.843], [3.947, 5.738, 9.215], [5.308, 9.598, 6.104], [4.627, 8.132, 5.752], [0.841, 7.464, 6.855], [4.285, 0.281, 5.686], [6.624, 2.166, 10.12], [5.695, 1.894, 12.684], [9.981, 10.202, 11.806], [9.555, 1.258, 12.137], [4.343, 5.45, 6.0], [10.354, 6.752, 9.513], [6.25, 5.289, 10.817], [7.66, 4.51, 10.505], [2.576, 3.533, 12.023], [5.264, 4.046, 11.33], [2.898, 5.674, 10.44], [3.299, 1.305, 16.871], [1.712, 0.873, 5.621], [10.258, 5.942, 12.293], [7.337, 6.037, 14.505], [3.857, 3.116, 22.5], [6.784, 8.291, 18.666], [9.796, 5.213, 15.284], [9.058, 8.362, 24.455], [4.145, 10.116, 16.024], [10.354, 3.111, 24.083], [2.443, 8.364, 22.982], [5.106, 3.112, 24.085], [6.578, 10.112, 22.693], [6.599, 4.935, 19.072], [8.08, 8.441, 20.752], [9.107, 6.611, 22.497], [1.751, 8.137, 18.409], [9.057, 1.364, 24.455], [10.354, 6.611, 24.083], [10.356, 10.111, 24.084], [7.692, 1.362, 22.979], [4.29, 6.742, 16.477], [3.04, 8.315, 20.701], [4.118, 3.002, 20.431], [9.129, 4.964, 12.848], [9.106, 10.11, 22.498], [3.809, 8.365, 24.458], [9.201, 6.623, 20.341], [4.803, 7.629, 14.736], [3.808, 4.868, 24.459], [2.442, 4.865, 22.983], [3.99, 6.416, 20.452], [8.41, 9.614, 18.302], [0.999, 4.862, 24.505], [3.808, 1.365, 24.458], [9.058, 4.863, 24.456], [1.329, 6.614, 22.694], [5.708, 6.951, 19.682], [9.108, 3.112, 22.497], [6.251, 8.361, 24.503], [5.417, 5.25, 17.432], [6.58, 3.111, 22.694], [2.981, 3.183, 18.772], [5.106, 10.111, 24.084], [1.576, 1.626, 18.068], [8.035, 6.505, 18.738], [6.25, 1.361, 24.506], [3.484, 8.499, 17.232], [1.329, 3.112, 22.696], [1.329, 10.114, 22.695], [7.693, 4.862, 22.98], [0.798, 6.159, 17.73], [2.441, 1.363, 22.983], [1.489, 4.656, 18.985], [5.395, 9.723, 19.129], [7.692, 8.362, 22.98], [3.778, 10.227, 20.319], [2.958, 6.329, 18.734], [2.747, 1.406, 20.898], [3.857, 10.113, 22.499], [5.105, 6.611, 24.083], [6.578, 6.611, 22.692], [3.858, 6.615, 22.499], [0.197, 7.967, 19.877], [8.18, 1.415, 20.736], [1.0, 8.362, 24.507], [7.945, 4.932, 20.887], [0.466, 2.598, 19.542], [9.253, 3.254, 20.351], [6.092, 7.851, 16.933], [2.642, 4.791, 20.84], [1.0, 1.361, 24.507], [2.155, 10.219, 18.948], [6.25, 4.861, 24.505], [5.25, 1.31, 20.554], [5.22, 4.714, 20.582], [9.62, 9.937, 20.255], [9.517, 9.886, 16.432], [8.007, 3.404, 18.832], [1.271, 5.632, 12.872], [6.765, 1.767, 14.289], [3.114, 9.684, 14.514], [1.201, 3.616, 17.158], [1.128, 5.317, 15.955], [5.47, 3.054, 18.695], [6.749, 1.328, 18.998], [2.19, 6.999, 15.314], [3.294, 4.902, 16.055], [6.906, 8.118, 14.506], [5.997, 0.016, 15.341], [0.557, 8.75, 17.026], [8.501, 1.146, 13.344], [5.482, 2.624, 15.671], [2.864, 7.819, 13.644], [1.605, 8.54, 12.219], [4.325, 3.395, 16.921], [10.425, 5.022, 20.205], [10.441, 1.0, 17.229]]}, "structure_after_r2SCAN": {"cell_angstrom": [10.5, 10.5, 30.0], "elements": "O Si O Si O O O O O O Si O Si O O O O Si O Si O O O Si O O Si O O O O Si Si Si O O Si O Si O O O O O O O Si Si Si O Si O Si Si O Si O O O O Si O Si Si O O O O O O Si O O Hf O O Hf Hf Hf Hf O Hf O O Hf O Hf Hf Hf Hf O Hf O O O Hf O O Hf Hf O O O O O O O O O O O Hf Hf O O O O O Hf O Hf Hf O Hf Hf O O O Hf O O O O O O O Hf O O O O O O O Bi Bi O O Zr O O Zr O Bi O O Bi O O O O Zr O Zr O O", "tags": "0111001110100100101001000110011000001110001100011101000001111011111110112112122221121222211112211221122221221212112122212112111222211211111212111111111111111111111111", "positions_angstrom": [[3.092, 1.121, 7.859], [0.165, 8.724, 11.676], [5.53, 5.827, 9.523], [6.129, 8.415, 11.247], [2.183, 6.984, 6.068], [3.866, 6.94, 8.108], [1.604, 2.117, 9.989], [10.265, 8.234, 10.165], [4.47, 1.312, 10.434], [9.058, 6.115, 8.777], [3.566, 0.019, 10.856], [5.565, 9.463, 7.7], [1.804, 0.98, 8.824], [0.125, 5.722, 10.726], [3.583, 2.873, 6.045], [0.832, 9.074, 6.706], [9.146, 2.154, 10.781], [8.568, 6.41, 7.266], [2.416, 10.196, 9.725], [7.041, 9.083, 8.262], [3.903, 4.361, 8.342], [9.938, 7.516, 12.601], [1.005, 6.893, 8.379], [4.42, 4.039, 6.828], [9.868, 6.897, 6.377], [6.806, 9.092, 12.514], [5.519, 2.346, 11.152], [9.535, 0.22, 5.698], [8.294, 2.97, 8.327], [0.544, 2.1, 12.469], [4.489, 9.128, 11.268], [8.001, 0.454, 6.231], [0.483, 0.132, 6.433], [3.167, 1.306, 6.254], [6.786, 10.088, 5.493], [8.024, 4.979, 6.644], [2.709, 5.214, 11.996], [6.357, 6.768, 11.571], [8.648, 4.964, 14.386], [7.524, 7.674, 7.508], [7.779, 2.079, 6.052], [0.487, 0.898, 7.88], [6.854, 8.84, 9.854], [8.203, 3.491, 14.832], [7.997, 10.326, 7.76], [5.934, 3.531, 7.034], [3.774, 6.914, 6.464], [8.045, 2.988, 9.932], [1.916, 2.168, 11.613], [2.72, 0.798, 12.044], [7.532, 3.424, 6.976], [3.692, 6.227, 12.74], [3.947, 5.738, 9.215], [5.308, 9.598, 6.104], [4.627, 8.132, 5.752], [0.841, 7.464, 6.855], [4.285, 0.281, 5.686], [6.695, 2.145, 10.085], [5.871, 1.81, 12.616], [10.088, 10.226, 11.781], [9.676, 1.295, 12.078], [4.343, 5.45, 6.0], [10.36, 6.748, 9.507], [6.284, 5.27, 10.823], [7.699, 4.509, 10.5], [2.679, 3.568, 11.995], [5.333, 4.007, 11.34], [2.876, 5.676, 10.415], [3.591, 1.755, 16.641], [1.712, 0.873, 5.621], [10.327, 5.933, 12.303], [7.405, 5.993, 14.46], [4.277, 3.616, 22.125], [7.06, 8.791, 18.279], [9.964, 5.548, 15.155], [9.478, 8.862, 24.08], [4.528, 10.571, 15.943], [10.774, 3.611, 23.708], [2.863, 8.863, 22.607], [5.526, 3.611, 23.709], [6.998, 10.611, 22.318], [6.932, 5.426, 18.673], [8.433, 8.938, 20.382], [9.527, 7.11, 22.122], [1.945, 8.584, 17.889], [9.477, 1.864, 24.08], [10.774, 7.11, 23.708], [10.776, 10.61, 23.709], [8.111, 1.861, 22.604], [4.495, 7.122, 16.199], [3.422, 8.812, 20.407], [4.478, 3.482, 20.043], [9.179, 4.95, 12.818], [9.526, 10.61, 22.122], [4.228, 8.864, 24.083], [9.513, 7.126, 19.944], [5.166, 7.66, 14.406], [4.228, 5.368, 24.084], [2.862, 5.364, 22.608], [4.305, 6.921, 20.068], [8.7, 10.078, 17.942], [1.419, 5.361, 24.13], [4.228, 1.864, 24.082], [9.478, 5.363, 24.08], [1.749, 7.113, 22.319], [6.032, 7.473, 19.341], [9.528, 3.612, 22.121], [6.671, 8.86, 24.128], [5.681, 5.682, 17.096], [7.0, 3.611, 22.319], [3.294, 3.677, 18.419], [5.526, 10.61, 23.709], [1.862, 2.099, 17.808], [8.334, 7.009, 18.341], [6.67, 1.861, 24.13], [3.75, 8.954, 16.943], [1.749, 3.612, 22.32], [1.749, 10.613, 22.32], [8.113, 5.361, 22.604], [1.093, 6.643, 17.318], [2.861, 1.863, 22.608], [1.819, 5.168, 18.594], [5.64, 10.247, 18.621], [8.111, 8.862, 22.605], [4.084, 10.697, 19.92], [3.261, 6.815, 18.346], [3.101, 1.896, 20.502], [4.277, 10.612, 22.124], [5.525, 7.11, 23.708], [6.998, 7.111, 22.317], [4.278, 7.114, 22.124], [0.516, 8.459, 19.462], [8.542, 1.923, 20.361], [1.42, 8.862, 24.132], [8.29, 5.443, 20.509], [0.804, 3.095, 19.262], [9.584, 3.768, 19.98], [6.315, 8.29, 16.593], [2.997, 5.289, 20.47], [1.42, 1.861, 24.132], [2.397, 10.662, 18.622], [6.67, 5.36, 24.13], [5.602, 1.773, 20.166], [5.557, 5.208, 20.168], [9.975, 10.429, 19.828], [9.723, 10.501, 16.036], [8.332, 3.905, 18.457], [1.303, 5.536, 12.938], [6.974, 1.976, 14.231], [3.78, 9.98, 14.31], [1.457, 4.079, 16.834], [1.387, 5.72, 15.544], [5.805, 3.496, 18.3], [7.109, 1.813, 18.606], [2.518, 7.456, 15.054], [3.512, 5.315, 15.776], [7.262, 8.074, 14.349], [6.458, 0.498, 15.553], [0.755, 9.273, 16.555], [8.674, 1.232, 13.321], [5.516, 3.078, 15.128], [3.3, 8.184, 13.366], [1.708, 8.596, 12.165], [4.584, 3.829, 16.561], [10.748, 5.541, 19.788], [10.692, 1.472, 17.04]]}, "run_times": ["melt and quench of 2 cells with the learned potential PET-MAD, 64 runs (166 atoms): 2,964 to 5,564 s each on 4 vCPUs (AMD EPYC).", "r²SCAN relaxation, 128 runs (166 atoms): 110 to 725 s each on 16 vCPUs (AMD EPYC, Intel Xeon).", "HSE06 single point, 4 runs (166 atoms): 494 to 808 s each on 16 vCPUs (AMD EPYC, Intel Xeon)."]}